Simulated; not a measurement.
{"formula": "Ti6AgSn", "space_group": "P-6m2", "property": "magnetic ground state among collinear orders", "method": {"name": "r²SCAN", "program": "dft", "known_error": "On metals with no moment on V to Ni or in an f shell in our tests, it told rightly whether a magnet has a net moment or is an antiferromagnet in 4 of 7, gave moments to 7 of 18 that have no magnetic order, and made weak magnets' moments several times too large. Its competing phases and elements may have used any of our builds. Put on one zero, their energies agreed within 0.13 meV per atom in nine of ten, but about one magnetic run in fifty ended in another state."}, "notes": ["The moments are spins alone, and a site's is that within a sphere whose radius is about 0.4 of its atom's shortest bond.", "A label such as Ti1 counts that element's sites, in the structure's order.", "The values with spin–orbit coupling rest on a further run, with no atom moved and the spins started along c. All the others leave it out.", "r²SCAN can give a metal moments that are too large, or that the real one lacks, and can choose the wrong order."], "caution": "Some of these results are doubtful; see the notes after them.", "values": {"magnetic_order": "antiferromagnetic", "kind_of_order_is_decided_in_this_method": true, "net_moment_μB_per_formula_unit": 0.0, "site_moments_μB": {"Ti1": [0.89, -0.89, 0.13, -0.13], "Ti2": [1.12, -1.12, 0.83, -0.83], "Ag": [0.03, -0.03]}, "with_spin_orbit": {"sizes_of_spin_moments_μB": {"Ti": {"from": 0.14, "to": 1.11}}}, "without_it_on_the_same_k_points": {"sizes_of_spin_moments_μB": {"Ti": {"from": 0.14, "to": 1.11}}}, "list_of_orders": [{"order": "spins opposed in 2/3 of the Ti2–Ti2 pairs at 2.88 Å, 2/3 of the Ti1–Ti1 pairs at 2.91 Å, 2/3 of the Ti1–Ti2 pairs at 2.92 Å, 2/3 at 4.12 Å and 2/3 at 4.14 Å (0.6 to 1.0 μB on Ti)", "energy_meV_per_magnetic_atom": -10.9}, {"order": "spins opposed in none of the Ti2–Ti2 pairs at 2.88 Å, none of the Ti1–Ti1 pairs at 2.91 Å, all of the Ti1–Ti2 pairs at 2.92 Å, all at 4.12 Å and all at 4.14 Å", "energy_meV_per_magnetic_atom": 0}, {"order": "spins opposed in 2/3 of the Ti2–Ti2 pairs at 2.88 Å, 2/3 of the Ti1–Ti1 pairs at 2.91 Å, 2/3 of the Ti1–Ti2 pairs at 2.92 Å, none at 4.12 Å and 2/3 at 4.14 Å", "energy_meV_per_magnetic_atom": 0.5}, {"order": "spins opposed in all of the Ti2–Ti2 pairs at 2.88 Å, none of the Ti1–Ti1 pairs at 2.91 Å, 1/3 of the Ti1–Ti2 pairs at 2.92 Å, all at 4.12 Å and all at 4.14 Å (0.2 to 1.1 μB on only 2/3 of the Ti)", "energy_meV_per_magnetic_atom": 8.3}]}, "structure": {"cell": {"a": 5.852, "c": 4.781}, "sites": [["Ti", "3j", 0.4996, 0.5004, 0], ["Ti", "3k", 0.8315, 0.1685, 0.5], ["Ag", "1a", 0, 0, 0], ["Sn", "1d", "1/3", "2/3", 0.5]], "relaxed_in": "r²SCAN", "starting_structure": "a calculated one from the Alexandria database"}, "ground_state": {"method": "r²SCAN", "program": "dft", "energy_above_hull_meV_per_atom": 63}, "notes_on_the_results": {"notes": ["By their coarse meshes of k-points, the list's energies can be several meV off.", "Spins are opposed in 2/3 of the Ti2–Ti2 pairs at 2.89 Å and in all of the Ti1–Ti2 pairs at 2.92 Å.", "This is the lowest state found from 16 collinear starts. The list's distances and energies, per magnetic atom, are from rougher runs with fewer k-points, on the structure relaxed from parallel spins. The order that ends lowest has 2/3 of Ti2–Ti2 at 2.88 Å, all of Ti1–Ti2 at 2.92 Å, none at 4.12 Å and all at 4.14 Å opposed. With the two compared states relaxed and with the full k-points, this state lies 18.1 meV per magnetic atom below the state that parallel spins led to. Some spins of a parallel start turned over by themselves, so there is no relaxed parallel state to compare with. The list leaves out further states, from +6.8 up. The atoms that count as magnetic here are 2/3 of the Ti.", "In its magnetic order, a distortion strains the crystal by up to 1.0% and shifts atoms by up to 0.05 Å, which is averaged out in the structure that is given."]}}